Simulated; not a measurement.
{"formula": "Li3TcO4", "space_group": "Pmmn", "property": "relaxed structure and formation energy", "method": {"name": "r²SCAN", "program": "dft", "known_error": "On oxides and halides in our tests, it missed measured formation enthalpies by 0.07 eV per atom and volumes by 1% on average. Its competing phases and elements may have used any of our builds. Put on one zero, their energies agreed within 0.13 meV per atom in nine of ten, but about one magnetic run in fifty ended in another state."}, "notes": ["A learned potential took the relaxation's first steps, and DFT finished it. No distortion of lower symmetry was looked for, except any that an order of spins or orbitals brings, so the crystal may be unstable against one.", "The hull is built from a list of measured and predicted phases of these elements, in the same method. Most of those were relaxed by a learned potential and then loosely by DFT, which in a few left the potential's cell as it was.", "In our tests the cohesive energies of 22 transition metals missed by 0.4 eV per atom on average, and a compound carries its elements' errors in proportion.", "The density takes Tc's mass number as 98.", "A label such as Li1 counts that element's sites, in the structure's order.", "The formation energy is relative to bcc Li, hcp Tc and O₂ molecules.", "Our list of phases has no other structure of this formula, so none was compared.", "Technetium has no stable isotope, so this crystal is radioactive.", "Its gap is called direct or indirect in the zone of the magnetic cell, which is twice as large as the crystal's primitive cell and folds its bands.", "r²SCAN can choose the wrong magnetic order, or give one to a crystal that really has none."], "caution": "Some of these results are doubtful; see the notes after them.", "values": {"formation_energy_eV_per_atom": -2.018, "energy_above_hull_meV_per_atom": 0, "cohesive_energy_eV_per_atom": 4.81, "band_gap_eV": 1.62, "gap_is_direct": false, "least_direct_gap_eV": 1.67, "density_g_per_cm3": 3.75, "volume_Å3_per_atom": 10.13, "magnetic_order": "antiferromagnetic", "kind_of_order_is_decided_in_this_method": true, "net_moment_μB_per_formula_unit": 0.0, "dimensions_of_bonding": 3, "is_polar": false, "nearest_neighbours_Å": {"Tc–O": 1.83, "Li–O": 1.99}, "neighbours": {"Li1": "5 O (3 at 2.02 and 2 at 2.04 Å) [LiO₅ trigonal bipyramid]", "Li2": "5 O at 1.99 to 2.03 Å [LiO₅ trigonal bipyramid]", "Tc": "5 O (3 at 1.83 and 2 at 2.01 Å) [TcO₅ trigonal bipyramid]", "O1": "2 Tc at 2.01 Å and 3 Li (1 at 2.02 and 2 at 2.03 Å)", "O2": "1 Tc at 1.83 Å and 4 Li (2 at 1.99 and 2 at 2.02 Å)", "O3": "1 Tc at 1.83 Å and 4 Li (1 at 2.00, 2 at 2.02 and 1 at 2.04 Å)"}, "shortest_distances_of_other_pairs_Å": {"Li–Li": 2.77, "Li–Tc": 2.85}, "lowest_mixture_of_other_formulas": [{"formula": "Li2TcO3", "space_group": "C2/m", "share_of_atoms": 0.5, "formation_energy_eV_per_atom": -2.017, "structure_is_from": "our own calculations"}, {"formula": "Li5TcO6", "space_group": "C2/m", "share_of_atoms": 0.5, "formation_energy_eV_per_atom": -1.986, "structure_is_by_analogy": true}], "energy_above_that_mixture_meV_per_atom": -17}, "structure": {"origin_choice": 2, "cell": {"a": 4.029, "b": 6.856, "c": 5.866}, "sites": [["Li", "2a", 0.25, 0.25, 0.1784], ["Li", "4e", 0.25, 0.5078, 0.6643], ["Tc", "2b", 0.25, 0.75, 0.165], ["O", "2a", 0.25, 0.25, 0.8342], ["O", "2b", 0.25, 0.75, 0.8526], ["O", "4e", 0.25, 0.5205, 0.3232]], "relaxed_in": "r²SCAN", "before_relaxation": {"source": "a calculated one from the Open Quantum Materials Database", "space_group": "Pmmn", "origin_choice": 2, "cell": {"a": 3.97, "b": 6.902, "c": 5.919}, "sites": [["Li", "2a", 0.25, 0.25, 0.1812], ["Li", "4e", 0.25, 0.511, 0.6627], ["Tc", "2b", 0.25, 0.75, 0.165], ["O", "2a", 0.25, 0.25, 0.8346], ["O", "2b", 0.25, 0.75, 0.8508], ["O", "4e", 0.25, 0.5185, 0.3247]]}}, "notes_on_the_results": {"notes": ["Through its 5 O, each Li shares edges with 4 Li and 2 Tc, and corners with 6 Li (Li–O–Li 112 to 170°) and 2 Tc. Through its 5 O, Tc shares edges with 6 Li, and corners with 6 Li and 2 Tc (Tc–O–Tc 180°).", "The relaxed crystal is itself among the listed phases, one from OQMD.", "Without a U, the gap in r²SCAN of a compound with moments on an open d shell can be several times too narrow."]}, "run_times": {"relaxation_and_ground_state": ["The learned potential PET-MAD, first guess at the structure, which DFT may not use (16 atoms): 21 s on 4 vCPUs (Intel Xeon).", "r²SCAN single point, 5 runs (16 atoms): from 11 s (120 k-points, light settings) to 21 s (120 k-points, spin-polarised, light settings) on 4 vCPUs (Intel Xeon), summing to 79 s.", "r²SCAN single point, 11 runs (spin-polarised): from 5 s (32 atoms, 64 k-points, light settings) to 24 s (32 atoms, 120 k-points) on 16 vCPUs, summing to 2.3 min.", "r²SCAN relaxation, 2 runs (spin-polarised): 10 s (32 atoms, 36 k-points, 7 steps) and 17 s (16 atoms, 120 k-points, 8 steps) on 16 vCPUs.", "r²SCAN single point with band energies, 3 runs (32 atoms, 120 k-points, spin-polarised): from 26 s (bands at 24 k-points) to 42 s (bands at 74 k-points) on 16 vCPUs (Intel Xeon), summing to 1.8 min.", "Together these used 80 vCPU-minutes."]}}